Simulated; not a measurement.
{"formula": "Zr2Rh3Si", "space_group": "R-3m", "property": "plasma frequency and Fermi velocity", "method": {"name": "r²SCAN", "program": "The DFT code and BoltzTraP2 26.3.1", "known_error": "In our tests on 28 metals, its plasma frequencies missed the measured ones by 13% in the median and were mostly too high, most of all in the magnets Fe and FeSn, at 1.7 and 2.6 times the measured."}, "notes": ["BoltzTraP2 interpolated the bands from 1652 irreducible k-points. The sums over the Fermi surface are at 300 K, without spin–orbit coupling. The plasma frequency is Drude's, unscreened. All electrons are taken to have one mean free path λ, which isn't calculated. Correlations that make electrons heavier are left out."], "structure": {"cell": {"a": 5.322, "c": 11.651}, "sites": [["Zr", "6c", 0, 0, 0.3732], ["Rh", "9d", 0.5, 0, 0.5], ["Si", "3a", 0, 0, 0]], "relaxed_in": "r²SCAN", "starting_structure": "a calculated one from the Alexandria database"}, "values": {"plasma_frequency_eV": 4.46, "rms_fermi_velocity_1e5_m_per_s": 4.81, "resistivity_times_mean_free_path_1e-16_ohm_m2": 12.7, "lowest_plasma_frequency_eV": 3.66, "highest_plasma_frequency_eV": 5.74, "resistivity_times_mean_free_path_along_best_axis_1e-16_ohm_m2": 8.39, "resistivity_times_mean_free_path_along_worst_axis_1e-16_ohm_m2": 17.1}, "ground_state": {"method": "r²SCAN", "program": "dft", "energy_above_hull_meV_per_atom": 80, "magnetic_order": "none"}, "notes_on_the_results": {"notes": ["The plasma frequency is 3.66 eV in the ab plane and 5.74 along c, with a root mean square of 4.46. On their own k-mesh, these sums have 0.52 states per eV and atom at the Fermi level.", "The resistivity times λ is 17.1 × 10⁻¹⁶ Ω m² in the ab plane and 8.39 along c, with a harmonic mean of 12.7."]}, "run_times": {"this_property": ["r²SCAN single point with band energies, 5 runs (6 atoms, 8×8×8 k-mesh): from 11 s (bands at 88 k-points) to 29 s (bands at 320 k-points) on 4 vCPUs (AMD EPYC), summing to 96 s.", "r²SCAN single point with band energies, 2 runs (6 atoms, 8×8×8 k-mesh): 9 s (bands at 595 k-points) and 14 s (bands at 1,652 k-points) on 16 vCPUs (AMD EPYC).", "BoltzTraP2, band interpolation and Boltzmann transport, 4 runs (6 atoms, 5 bands): from 5 s (88 irreducible k-points) to 23 s (1,652 irreducible k-points) on 4 vCPUs (AMD EPYC), summing to 40 s.", "Together these used 15 vCPU-minutes."]}}